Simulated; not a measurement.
{"formula": "Hf2IrN2", "space_group": "I4/mmm", "property": "Bader charges", "method": {"name": "r²SCAN, with Bader's analysis of the density", "program": "our DFT code", "known_error": "In our tests on over 100 crystals, our DFT code's and VASP's mean charges of an element differed by 0.01 e in the median, and by about 0.3 e at most, in perchlorates, where our DFT code's match a calculation with all the electrons."}, "notes": ["A Bader charge is not an oxidation state: in a salt it's usually smaller, and in an alloy it also counts how the atoms share the space.", "Our own script averages the atoms' charges, and gives any maximum of the density on a bond between two like atoms of a non-metal or metalloid to those atoms.", "Electrons between the atoms, as in an electride, count as an atom's unless the density has a maximum there.", "The values leave out spin–orbit coupling."], "caution": "The crystal's structure or ground state is in some doubt; see the notes after the results.", "values": {"mean_charges_e": {"Hf": 2.15, "Ir": -0.76, "N": -1.76}, "mean_basin_volumes_Å3": {"Hf": 10.7, "Ir": 19.0, "N": 10.6}}, "structure": {"cell": {"a": 3.164, "c": 12.321}, "sites": [["Hf", "4e", 0, 0, 0.3515], ["Ir", "2a", 0, 0, 0], ["N", "4e", 0, 0, 0.1712]], "relaxed_in": "r²SCAN", "starting_structure": "a calculated one, made by putting other elements into a structure from the Materials Project or the Crystallography Open Database and relaxing it with the learned potential PET-OMat"}, "ground_state": {"method": "r²SCAN", "program": "our DFT code", "energy_above_hull_meV_per_atom": 47, "magnetic_order": "ferromagnetic", "kind_of_order_is_decided_in_this_method": false}, "notes_on_the_results": {"notes": ["The remaining notes are on the crystal's structure and ground state.", "The magnetic order is undecided, since the lowest states are too close to rank with confidence. DFT often gives a metal weak moments that the real one lacks, so this one's may not be real."]}, "run_times": {"this_property": ["Our DFT code, r²SCAN single point with Bader charges (5 atoms, 1,600 k-points, spin-polarised): 38 s on 4 vCPUs (AMD EPYC)."]}}